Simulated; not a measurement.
{"formula": "SrCaCoF7", "space_group": "Pnma", "property": "Bader charges", "method": {"name": "r²SCAN+U (U = 2.3 eV on Co), with Bader's analysis of the density", "program": "our DFT code", "known_error": "In our tests on over 100 crystals, our DFT code's and VASP's mean charges of an element differed by 0.01 e in the median, and by about 0.3 e at most, in perchlorates, where our DFT code's match a calculation with all the electrons."}, "notes": ["Sites are numbered by element in the order of the structure's list, and are given only where an element's atoms differ by 0.05 e or more.", "A Bader charge is not an oxidation state: in a salt it's usually smaller, and in an alloy it also counts how the atoms share the space.", "Our own script averages the atoms' charges, and gives any maximum of the density on a bond between two like atoms of a non-metal or metalloid to those atoms.", "The remaining notes are on the crystal's structure and ground state.", "In our tests on five chlorides and bromides, the gap in r²SCAN with a U was up to 1.5 eV too narrow. We have tested no fluoride, whose gap may be several eV too narrow.", "r²SCAN+U can choose the wrong magnetic order, or give one to a crystal that really has none."], "values": {"mean_charges_e": {"Sr": 1.75, "Ca": 1.7, "Co": 2.01, "F": -0.78}, "charges_of_unlike_sites_e": {"F1": -0.84, "F2": -0.73, "F3": -0.75, "F4": -0.78, "F5": -0.78}, "mean_basin_volumes_Å3": {"Sr": 16.8, "Ca": 11.7, "Co": 7.2, "F": 15.2}}, "structure": {"cell": {"a": 7.923, "b": 7.282, "c": 9.875}, "sites": [["Sr", "4c", 0.1931, 0.25, 0.1099], ["Ca", "4c", 0.3789, 0.25, 0.7552], ["Co", "4c", 0.1795, 0.25, 0.4448], ["F", "4c", 0.1242, 0.25, 0.8625], ["F", "4c", 0.384, 0.25, 0.3566], ["F", "4c", 0.4638, 0.25, 0.9796], ["F", "8d", 0.1082, 0.0627, 0.3147], ["F", "8d", 0.2401, 0.5758, 0.0791]], "relaxed_in": "r²SCAN+U (U = 2.3 eV on Co)", "starting_structure": "a guess, made by putting other elements into another crystal's structure, and relaxing or resizing it with learned potentials"}, "ground_state": {"method": "r²SCAN+U", "program": "our DFT code", "energy_above_hull_meV_per_atom": 5, "magnetic_order": "antiferromagnetic"}, "run_times": {"this_property": ["Our DFT code, r²SCAN+U single point with Bader charges (40 atoms, 72 k-points, spin-polarised): 2.5 min on 16 vCPUs (AMD EPYC)."]}}